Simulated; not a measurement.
{"formula": "Cs3U2Ge2O11", "space_group": "P2_1/c", "property": "magnetic ground state among collinear orders", "method": {"name": "r²SCAN+U (U = 1 eV on uranium)", "program": "dft", "known_error": "On oxides and halides of Ce and uranium we have tested it on only two measured magnets, which are too few to give its error."}, "notes": ["The moments are spins alone, and a site's is that within a sphere whose radius is about 0.4 of its atom's shortest bond.", "A label such as U3 counts that element's sites, in the structure's order.", "The values with spin–orbit coupling rest on a further run, with no atom moved and the spins started along c. All the others leave it out. A small change in an actinide's spin doesn't show that the coupling matters little.", "The moments on uranium are the spins alone, without the orbital moment, which opposes the spin and is usually as large or larger. The real moments on uranium, and their order, may be quite different, or they may vanish.", "In our tests on UO₂, CeO₂ and CeF₃, the gap in r²SCAN+U was about 1 to 3 eV too narrow (against the measured gaps in Chen and Kaltsoyannis, J. Phys. Chem. C 126, 11426, 2022; Lukens et al., Chemical Science, 2023; and Itoh et al., Journal of Luminescence, 2009).", "With spin–orbit coupling a gap in r²SCAN+U is usually too narrow, so it needn't be nearer the real one than the gap without."], "caution": "Some of these results are doubtful; see the notes after them.", "values": {"magnetic_order": "ferromagnetic", "kind_of_order_is_decided_in_this_method": false, "net_moment_μB_per_formula_unit": 1.0, "magnetisation_T": 0.034, "site_moments_μB": {"U3": 0.85, "O1": -0.03, "O7": -0.03}, "with_spin_orbit": {"sizes_of_spin_moments_μB": {"U": {"from": 0.01, "to": 0.8}}, "net_spin_moment_μB_per_formula_unit": 0.94}, "without_it_on_the_same_k_points": {"sizes_of_spin_moments_μB": {"U": {"from": 0.01, "to": 0.85}}, "net_spin_moment_μB_per_formula_unit": 1.0}, "list_of_orders": [{"order": "spins opposed in all of the U3–U3 pairs at 6.66 Å, all at 7.14 Å and none at 8.07 Å", "energy_meV_per_magnetic_atom": -0.2}, {"order": "spins opposed in all of the U3–U3 pairs at 6.66 Å, all at 7.14 Å and all at 8.07 Å", "energy_meV_per_magnetic_atom": -0.1}, {"order": "spins opposed in none of the U3–U3 pairs at 6.66 Å, all at 7.14 Å and none at 8.07 Å", "energy_meV_per_magnetic_atom": -0.1}, {"order": "spins opposed in none of the U3–U3 pairs at 6.66 Å, all at 7.14 Å and all at 8.07 Å", "energy_meV_per_magnetic_atom": -0.1}, {"order": "parallel spins", "energy_meV_per_magnetic_atom": 0}]}, "structure": {"cell": {"a": 7.136, "b": 12.644, "c": 15.878, "beta": 104.98}, "sites": [["Cs", "4e", 0.0057, 0.1724, 0.4252], ["Cs", "4e", 0.4438, 0.6482, 0.3317], ["Cs", "4e", 0.486, 0.1544, 0.9094], ["U", "2a", 0, 0, 0], ["U", "2d", 0.5, 0, 0.5], ["U", "4e", 0.1511, 0.5561, 0.7591], ["Ge", "4e", 0.0493, 0.2072, 0.1618], ["Ge", "4e", 0.3025, 0.0788, 0.6744], ["O", "4e", 0.0775, 0.5859, 0.6266], ["O", "4e", 0.0854, 0.645, 0.4331], ["O", "4e", 0.0929, 0.7242, 0.782], ["O", "4e", 0.1607, 0.031, 0.7412], ["O", "4e", 0.1897, 0.1143, 0.2325], ["O", "4e", 0.2072, 0.2022, 0.6281], ["O", "4e", 0.2359, 0.5242, 0.8877], ["O", "4e", 0.2545, 0.0458, 0.0205], ["O", "4e", 0.3064, 0.5101, 0.0914], ["O", "4e", 0.4591, 0.5999, 0.7626], ["O", "4e", 0.461, 0.1438, 0.4936]], "relaxed_in": "r²SCAN+U (U = 1 eV on uranium)", "starting_structure": "a calculated one from the Materials Project"}, "ground_state": {"method": "r²SCAN+U", "program": "dft", "energy_above_hull_meV_per_atom": 0}, "notes_on_the_results": {"notes": ["By their coarse meshes of k-points, the list's energies can be several meV off.", "The lowest orders that were compared lie within 1 meV per magnetic atom of each other, so in this method the crystal would order only below about 10 K, if at all, unless other pairs of spins couple more strongly.", "The magnetic order is undecided, since the lowest states are too close to rank with confidence. One of them has opposed spins and no net moment, and the values are for another.", "This is the lowest state found from 15 collinear starts. The list's distances and energies, per magnetic atom, are from rougher runs with fewer k-points, on the structure relaxed from parallel spins. The differences below zero are too small for those runs to tell, and the lowest had no final run. The list leaves out further states, from −0.1 up. The atoms that count as magnetic here are half of the U.", "The electrons with a U may settle in several states, and this is the lowest that a search found in this cell.", "The ground state's band edges weren't searched for again with spin–orbit coupling, so its gap with that may be too wide."]}}